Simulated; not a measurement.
{"formula": "Na3AuO2", "space_group": "P4_2/mnm", "property": "refractive index and optical absorption", "method": {"name": "r²SCAN by independent particles, moved to HSE06's gap, without excitons, local fields, phonons or spin–orbit coupling", "program": "dft", "known_error": "In our tests on 54 crystals with direct gaps over 1.2 eV, it missed the refractive index measured below the gap by 3% on average, while Abbe numbers were about a quarter too high, and absorption near the edge was often only half the measured."}, "notes": ["If p, d or f levels of Au form a band edge, spin–orbit coupling mixes them, which can brighten a weak or forbidden transition, though not one that parity forbids, and can shrink the spread between polarisations.", "The onsets share the error of HSE06's gap. In our tests on 150 semiconductors to which it gave 1 to 4 eV, HSE06 missed the measured gap by 0.3 eV on average, and was up to about 1 eV too narrow in ionic ones.", "The remaining notes are on the crystal's structure and ground state.", "In our tests on compounds of Rh, Ir, Pd, Pt or Au with oxygen or a halogen, the gap in r²SCAN was typically 30 to 50% narrower than HSE06's, which may itself be too wide."], "caution": "Some of these results are doubtful; see the notes after them.", "values": {"refractive_index_at_long_wavelengths": 1.82, "electronic_permittivity": 3.32, "refractive_index_at_589_nm": 1.89, "refractive_index_at_589_nm_by_polarisation": {"across c": 1.93, "along c": 1.82}, "birefringence_at_long_wavelengths": 0.096, "birefringence_at_589_nm": 0.111, "abbe_number": 15, "onset_of_direct_absorption_at_1_per_μm_eV": 3.41, "onset_above_band_gap_eV": 0.4, "onset_of_direct_absorption_at_10_per_μm_eV": 4.15, "direct_absorption_at_589_nm_per_μm": 0, "efficiency_of_an_ideal_solar_cell_0.5_μm_thick_by_direct_absorption_percent": 1.6}, "structure": {"cell": {"a": 9.655, "c": 4.566}, "sites": [["Na", "4f", 0.1561, 0.1561, 0], ["Na", "8i", 0.1507, 0.4857, 0], ["Au", "4g", 0.1672, 0.8328, 0], ["O", "8i", 0.0167, 0.6898, 0]], "relaxed_in": "r²SCAN", "starting_structure": "a calculated one from the Materials Project"}, "ground_state": {"method": "r²SCAN", "program": "dft", "energy_above_hull_meV_per_atom": 0, "magnetic_order": "none"}, "notes_on_the_results": {"notes": ["Every transition is moved up by 0.95 eV, which makes the least direct gap 3.00 eV, as in HSE06. That is also its band gap.", "The transition across r²SCAN's least direct gap, at Γ, is forbidden or nearly so: its Kane energy 2|p|²/m is under 0.01 eV. The first transition at that point whose mean Kane energy is 1 eV or more lies 1.55 eV higher.", "Direct absorption that is under 1 per μm, but can still matter in a thick piece, begins at the least direct gap of 3.00 eV.", "Some polarisation reaches 1 per μm at 3.39 eV, and at 3.56 eV all of them do, a spread of 0.17 eV. By axis, it is first reached at 3.39 eV across c and 3.56 eV along c.", "Up to 10 eV, the mean ε₂, smoothed, has peaks of 0.85 at 3.7 eV, 5.1 at 5.6 eV, 3.7 at 7.4 eV and 2.9 at 8.8 eV.", "Sunlight (AM1.5G) offers 1.8 mA/cm² above the band gap of 3.00 eV, of which a film 500 nm thick on a mirror, with no reflection at its front, absorbs 0.7. With only the radiative loss of a perfect absorber with that gap, a film's efficiency would be 1.6%.", "Spin–orbit coupling, which is left out, narrows the least direct gap by 0.08 eV, and may move the onsets by as much."]}, "run_times": {"this_property": ["HSE06 single point with band energies (24 atoms, 45 k-points, bands at 6 k-points): 53 s on 16 vCPUs (AMD EPYC).", "r²SCAN single point with independent-particle optics, 2 runs (24 atoms, 54 k-points): 29 s (1 k-point for the optics, 37 empty bands) and 9.0 min (85 empty bands) on 4 vCPUs (AMD EPYC).", "Together these used 52 vCPU-minutes."]}}